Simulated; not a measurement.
{"formula": "UPt4Au", "space_group": "F-43m", "property": "surface energy and work function", "of": {"face": "(1 1 1)", "terminations": ["Au, with Pt at 0.53 Å beneath it as cut", "3 Pt, with U at 1.60 Å beneath it as cut"]}, "method": {"name": "r²SCAN on a slab", "program": "dft"}, "notes": ["The cut breaks 24.5 Pt–Au (3.13 Å), 12.2 Pt–Pt (2.66 Å), 12.2 U–Pt (3.17 Å) and 4.1 U–Au (3.24 Å) bonds per nm², for the two new faces together.", "The slab's two sides differ, so its energy and stress are their means, and any pair of numbers is in the order of the terminations.", "The slab is bare and stoichiometric. A learned potential (PET-OMat) chose its cut and starting positions, from which r²SCAN relaxed it, with its middle held.", "The values leave out spin–orbit coupling.", "The remaining notes are on the crystal's structure and ground state.", "A partly filled 5f shell has several states in r²SCAN, and a calculation can end in one that is up to 0.1 eV per atom above the lowest, with another gap and another ranking of the magnetic orders. In our tests, r²SCAN's volumes for metals with moments on uranium ran from 4% too small to 7% too large.", "DFT can miss strong correlation in the 5f bands of uranium, so the real states at the Fermi level may be quite different.", "r²SCAN can give a metal moments that are too large, or that the real one lacks, and can choose the wrong order."], "caution": "Some of these results are doubtful; see the notes after them.", "values": {"mean_surface_energy_J_per_m2": null, "work_function_eV": null}, "structure": {"cell": {"a": 7.54}, "sites": [["U", "4a", 0, 0, 0], ["Pt", "16e", 0.6245, 0.6245, 0.6245], ["Au", "4c", 0.25, 0.25, 0.25]], "relaxed_in": "r²SCAN", "starting_structure": "a calculated one from the Materials Project", "slab": {"atoms": 24, "thickness_A": 17.5, "surface_cell": {"a": 5.32, "b": 5.32, "gamma": 120.0}}}, "ground_state": {"method": "r²SCAN", "program": "dft", "energy_above_hull_meV_per_atom": 0, "magnetic_order": "antiferromagnetic"}, "notes_on_the_results": {"notes": ["Those differ slightly, which adds to the error of any difference between the runs, and can by itself fail a check.", "The slab, or the cell that it's set against, may not have kept the crystal's state of spins and orbitals. So its figures are unreliable, and none is given as a value.", "The remaining notes are on the crystal's structure and ground state.", "The ground state's moments on uranium are the spins alone, without the orbital moments that spin–orbit coupling brings. The real moments on uranium, and their order, may be quite different, and in many such metals they vanish.", "In its magnetic order, a distortion strains the crystal by up to 0.4% and shifts atoms by up to 0.03 Å, which is averaged out in the structure that is given.", "Spin–orbit coupling takes the ground state's density of states at the Fermi level from 0.52 to 0.65 per eV per atom."], "on_the_method": {"known_error": "None applies, since it gives no value."}}, "run_times": {"this_property": ["The learned potential PET-OMat, first guess at the structure, which DFT may not use (12 atoms): 7 s on 4 vCPUs (AMD EPYC).", "The learned potential PET-OMat, screening and relaxations of candidate slabs, 3 runs (at most 96 atoms): from 66 s (1 face) to 4.0 min (7 faces) on 16 vCPUs, summing to 6.3 min.", "r²SCAN relaxation in a fixed cell (24 atoms, 49 k-points, spin-polarised, cell with vacuum, 3 steps): 8.3 min on 16 vCPUs (AMD EPYC).", "r²SCAN single point (24 atoms, 121 k-points, spin-polarised, cell with vacuum): 5.3 min on 32 vCPUs (AMD EPYC).", "r²SCAN single point, 5 runs (spin-polarised): from 2.2 min (12 atoms, 968 k-points) to 20 min (48 atoms, 36 k-points, cell with vacuum) on 16 vCPUs (AMD EPYC), summing to 58 min.", "r²SCAN single point, 2 runs (72 atoms, 36 k-points, spin-polarised, cell with vacuum): 24 to 60 min each on 32 vCPUs.", "r²SCAN relaxation in a fixed cell, with its SCF unconverged, 3 runs (28 k-points, spin-polarised, cell with vacuum): from 56 min (36 atoms, 3 steps) to 1.8 h (48 atoms) on 16 vCPUs (AMD EPYC), summing to 3.7 h.", "r²SCAN relaxation in a fixed cell, out of memory (48 atoms, 28 k-points, spin-polarised, cell with vacuum): 6 s on 32 vCPUs (AMD EPYC).", "r²SCAN relaxation in a fixed cell, unfinished (36 atoms, 28 k-points, spin-polarised, cell with vacuum): 5.0 h on 32 vCPUs (AMD EPYC).", "r²SCAN relaxation in a fixed cell, 2 runs (72 atoms, 16 k-points, spin-polarised, cell with vacuum, 5 steps): 7.8 to 29 min each on 32 vCPUs (AMD EPYC).", "r²SCAN relaxation in a fixed cell, 2 runs (48 atoms, 16 k-points, spin-polarised, cell with vacuum): 13 min (11 steps) and 14 min (6 steps) on 16 vCPUs (AMD EPYC).", "Together these used 314 vCPU-hours.", "These runs were for 7 cuts of its faces together."]}}